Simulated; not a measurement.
{"formula": "TlMn3(CO3)4", "space_group": "R32", "property": "plasma frequency and Fermi velocity", "method": {"name": "r²SCAN+U (U = 1.7 eV on Mn)", "program": "The DFT code and BoltzTraP2 26.3.1", "known_error": "In our tests on 28 metals, its plasma frequencies missed the measured ones by 13% in the median and were mostly too high, most of all in the magnets Fe and FeSn, at 1.7 and 2.6 times the measured."}, "notes": ["BoltzTraP2 interpolated the bands from 280 irreducible k-points. The sums over the Fermi surface are at 300 K, without spin–orbit coupling. The plasma frequency is Drude's, unscreened. All electrons are taken to have one mean free path λ, which isn't calculated. Correlations that make electrons heavier are left out.", "These figures depend on the U, and this method can leave a real Mott insulator metallic.", "These are the figures of the magnetic order that is given, and can change much with that order.", "The remaining notes are on the crystal's structure and ground state.", "r²SCAN+U can choose the wrong magnetic order, or give one to a crystal that really has none."], "caution": "Some of these results are doubtful; see the notes after them.", "values": {"plasma_frequency_eV": 0.37, "rms_fermi_velocity_1e5_m_per_s": 1.24, "resistivity_times_mean_free_path_1e-16_ohm_m2": 573, "lowest_plasma_frequency_eV": 0.35, "highest_plasma_frequency_eV": 0.38, "resistivity_times_mean_free_path_along_best_axis_1e-16_ohm_m2": 528, "resistivity_times_mean_free_path_along_worst_axis_1e-16_ohm_m2": 692, "spin_polarisation_of_current_percent": 100}, "structure": {"cell": {"a": 9.811, "c": 8.17}, "sites": [["Tl", "3a", 0, 0, 0], ["Mn", "9d", 0.539, 0, 0], ["C", "3b", 0, 0, 0.5], ["C", "9e", 0.4594, 0, 0.5], ["O", "9e", 0.5906, 0, 0.5], ["O", "9e", 0.8687, 0, 0.5], ["O", "18f", 0.0039, 0.2076, 0.1862]], "relaxed_in": "r²SCAN+U (U = 1.7 eV on Mn)", "starting_structure": "a calculated one from the Alexandria database"}, "ground_state": {"method": "r²SCAN+U", "program": "dft", "energy_above_hull_meV_per_atom": 36, "magnetic_order": "ferromagnetic"}, "notes_on_the_results": {"notes": ["The plasma frequency is 0.38 eV in the ab plane and 0.35 along c, with a root mean square of 0.37.", "The resistivity times λ is 528 × 10⁻¹⁶ Ω m² in the ab plane and 692 along c, with a harmonic mean of 573.", "The mean plasma frequency is 0.37 eV for the majority spin and 0.02 eV for the minority spin, which add in squares. In these sums the two spins have 0.04 and 0.00 states per eV and atom. With one relaxation time, the current's spin polarisation is 100%, in favour of the majority spin.", "In this method it has few carriers, whose number rests on a slight overlap of the bands, so these figures are only rough.", "The remaining notes are on the crystal's structure and ground state.", "The gap depends on the magnetic order: on the k-points of the final runs in r²SCAN+U, an order with opposed spins at +5.0 meV per Mn has a gap of about 0.4 eV, where the given order has none.", "The crystal comes out as a metal with its U, which suits insulators: a U favours moments, and an order of charges or orbitals that would open a gap can be missed."]}, "run_times": {"this_property": ["r²SCAN+U single point with band energies, 5 runs (20 atoms, 8×8×8 k-mesh, spin-polarised): from 35 s (bands at 47 k-points) to 2.3 min (bands at 320 k-points) on 16 vCPUs (Intel Xeon), summing to 7.3 min.", "BoltzTraP2, band interpolation and Boltzmann transport, 3 runs (20 atoms, 6 bands): from 2 s (47 irreducible k-points) to 3 s (280 irreducible k-points) on 4 vCPUs (Intel Xeon), summing to 8 s.", "Together these used 2.0 vCPU-hours."]}}